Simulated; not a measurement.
{"formula": "Ba2ZnF8", "space_group": "C2/m", "property": "infrared spectrum", "method": {"name": "r²SCAN, from the harmonic vibrations at Γ and the Born charges, with those charges from Berry phases, and with the electronic permittivity in HSE06", "program": "dft", "known_error": "In our tests of r²SCAN on 200 measured infrared and Raman lines of 41 crystals, half of the frequencies were within 1.6% and nine in ten within 7%, soft ones worst, but no intensity was compared with a measurement; none of those tests was on a magnet."}, "notes": ["In our tests HSE06's electronic permittivity was 5% below the measured one in MnO, and 7 to 25% below PBEsol+U's in four oxides.", "By symmetry, the optical modes are 10Ag + 5Bg, seen in Raman spectra alone; and 5Au + 10Bu, seen in infrared spectra alone.", "Only a few kinds of bond are examined in naming a mode's motion, so it may also stretch others.", "The lines are at their harmonic, transverse frequencies, and a negative one is imaginary. Stability away from Γ wasn't calculated. Intensities are areas, averaged over directions and for a mole of the formula as it's written. A relative one has the largest as 100, and is null where symmetry forbids the line. Brackets give the direction of the field that is absorbed. Only the main shares of the kinetic energy are given.", "The remaining notes are on the crystal's structure and ground state.", "Where the moments lie on non-metals, the gap in r²SCAN can be far narrower than a hybrid functional's.", "r²SCAN can choose the wrong magnetic order, or give one to a crystal that really has none."], "caution": "Some of these results are doubtful; see the notes after them.", "values": {"infrared_active_lines": 15, "strongest_line_cm-1": null, "as_calculated_for_the_unstable_structure": {"strongest_line_cm-1": 122, "its_intensity_km_per_mol": 324, "total_intensity_km_per_mol": 1764, "highest_polar_longitudinal_frequency_cm-1": 562, "lines": [{"frequency_cm-1": -94, "symmetry": "Bg", "relative_intensity": null, "raman_active": true, "kinetic_energy": "F 99%"}, {"frequency_cm-1": -20, "symmetry": "Bu (⊥ b)", "relative_intensity": 3, "raman_active": false, "kinetic_energy": "F 90%"}, {"frequency_cm-1": 70, "symmetry": "Ag", "relative_intensity": null, "raman_active": true, "kinetic_energy": "F 90%", "motion": "turns ZnF₄ groups"}, {"frequency_cm-1": 94, "symmetry": "Au (∥ b)", "relative_intensity": 0, "raman_active": false, "kinetic_energy": "Zn 68%, Ba 25%"}, {"frequency_cm-1": 94, "symmetry": "Bg", "relative_intensity": null, "raman_active": true, "kinetic_energy": "Ba 97%"}, {"frequency_cm-1": 98, "symmetry": "Bu (⊥ b)", "relative_intensity": 35, "raman_active": false, "kinetic_energy": "F 44%, Ba 35%, Zn 21%"}, {"frequency_cm-1": 103, "symmetry": "Ag", "relative_intensity": null, "raman_active": true, "kinetic_energy": "Ba 91%"}, {"frequency_cm-1": 107, "symmetry": "Bu (⊥ b)", "relative_intensity": 30, "raman_active": false, "kinetic_energy": "F 47%, Ba 34%, Zn 19%"}, {"frequency_cm-1": 116, "symmetry": "Ag", "relative_intensity": null, "raman_active": true, "kinetic_energy": "Ba 92%"}, {"frequency_cm-1": 122, "symmetry": "Au (∥ b)", "relative_intensity": 100, "raman_active": false, "kinetic_energy": "F 74%"}, {"frequency_cm-1": 185, "symmetry": "Ag", "relative_intensity": null, "raman_active": true, "kinetic_energy": "F 97%"}, {"frequency_cm-1": 185, "symmetry": "Au (∥ b)", "relative_intensity": 63, "raman_active": false, "kinetic_energy": "F 92%"}, {"frequency_cm-1": 191, "symmetry": "Bg", "relative_intensity": null, "raman_active": true, "kinetic_energy": "F 100%"}, {"frequency_cm-1": 193, "symmetry": "Bu (⊥ b)", "relative_intensity": 96, "raman_active": false, "kinetic_energy": "F 85%"}, {"frequency_cm-1": 204, "symmetry": "Bu (⊥ b)", "relative_intensity": 26, "raman_active": false, "kinetic_energy": "F 86%"}, {"frequency_cm-1": 207, "symmetry": "Ag", "relative_intensity": null, "raman_active": true, "kinetic_energy": "F 100%"}, {"frequency_cm-1": 214, "symmetry": "Bu (⊥ b)", "relative_intensity": 45, "raman_active": false, "kinetic_energy": "F 78%, Zn 20%"}, {"frequency_cm-1": 215, "symmetry": "Ag", "relative_intensity": null, "raman_active": true, "kinetic_energy": "F 98%"}, {"frequency_cm-1": 219, "symmetry": "Au (∥ b)", "relative_intensity": 4, "raman_active": false, "kinetic_energy": "F 99%", "motion": "bends ZnF₄ groups"}, {"frequency_cm-1": 227, "symmetry": "Bg", "relative_intensity": null, "raman_active": true, "kinetic_energy": "F 98%", "motion": "turns ZnF₄ groups"}, {"frequency_cm-1": 234, "symmetry": "Bu (⊥ b)", "relative_intensity": 69, "raman_active": false, "kinetic_energy": "F 95%"}, {"frequency_cm-1": 263, "symmetry": "Bg", "relative_intensity": null, "raman_active": true, "kinetic_energy": "F 100%", "motion": "turns ZnF₄ groups"}, {"frequency_cm-1": 268, "symmetry": "Ag", "relative_intensity": null, "raman_active": true, "kinetic_energy": "F 99%", "motion": "bends ZnF₄ groups"}, {"frequency_cm-1": 279, "symmetry": "Bu (⊥ b)", "relative_intensity": 0, "raman_active": false, "kinetic_energy": "F 77%, Zn 23%", "motion": "bends ZnF₄ groups"}, {"frequency_cm-1": 313, "symmetry": "Au (∥ b)", "relative_intensity": 11, "raman_active": false, "kinetic_energy": "F 97%"}, {"frequency_cm-1": 363, "symmetry": "Ag", "relative_intensity": null, "raman_active": true, "kinetic_energy": "F 100%", "motion": "stretches Zn–F antisymmetrically"}, {"frequency_cm-1": 460, "symmetry": "Ag", "relative_intensity": null, "raman_active": true, "kinetic_energy": "F 100%", "motion": "stretches Zn–F symmetrically"}, {"frequency_cm-1": 483, "symmetry": "Ag", "relative_intensity": null, "raman_active": true, "kinetic_energy": "F 100%"}, {"frequency_cm-1": 510, "symmetry": "Bu (⊥ b)", "relative_intensity": 35, "raman_active": false, "kinetic_energy": "F 67%, Zn 33%", "motion": "stretches Zn–F antisymmetrically"}, {"frequency_cm-1": 554, "symmetry": "Bu (⊥ b)", "relative_intensity": 27, "raman_active": false, "kinetic_energy": "F 71%, Zn 29%", "motion": "stretches Zn–F antisymmetrically"}]}}, "structure": {"cell": {"a": 14.852, "b": 4.562, "c": 5.09, "beta": 110.14}, "sites": [["Ba", "4i", 0.3334, 0, 0.3263], ["Zn", "2a", 0, 0, 0], ["F", "4i", 0.0803, 0, 0.3698], ["F", "4i", 0.1126, 0, 0.9168], ["F", "4i", 0.2698, 0, 0.757], ["F", "4i", 0.4979, 0, 0.1854]], "relaxed_in": "r²SCAN", "starting_structure": "a calculated one from the Alexandria database"}, "ground_state": {"method": "r²SCAN", "program": "dft", "energy_above_hull_meV_per_atom": 60, "magnetic_order": "antiferromagnetic"}, "notes_on_the_results": {"notes": ["Those differ slightly, which adds to the error of any difference between the runs, and can by itself fail a check.", "The second strongest line, at 193 cm⁻¹, is 96% as strong as the strongest, so a small error could make them change places. No line or strength counts as a value, since the structure is unstable.", "The Born charges, as means over directions and each element's atoms, are 2.91 for Ba, 1.52 for Zn and −0.92 for F. A line's dipole needn't follow from the mean Born charges, since their principal values run from 1.05 to 2.09 for Zn and from −1.84 to −0.20 for F.", "An imaginary frequency means that in r²SCAN the crystal would distort along that vibration. Moving the atoms along the vibration at 94i cm⁻¹ would lower the space group to P-1."]}, "run_times": {"this_property": ["r²SCAN finite-difference Γ-point phonons with their ground state (22 atoms, 81 k-points, spin-polarised): 6.4 min on 16 vCPUs (Intel Xeon).", "r²SCAN single point with Berry-phase polarisation, 20 runs (22 atoms, 256 k-points, spin-polarised): 21 s to 3.2 min each on 16 vCPUs, summing to 25 min.", "r²SCAN single point with Berry-phase polarisation, 3 runs (22 atoms, 256 k-points, spin-polarised): 7.3 to 8.3 min each on 16 vCPUs (Intel Xeon), summing to 23 min.", "HSE06 single point (22 atoms, 30 k-points, spin-polarised): 35 s on 16 vCPUs (Intel Xeon).", "HSE06 DFPT permittivity and Born charges with their ground state (22 atoms, 30 k-points, further k-points of its own for the field's response, spin-polarised): 11 min on 32 vCPUs (Intel Xeon).", "Together these used 20 vCPU-hours."]}}